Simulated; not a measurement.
{"material": "amorphous Ge₃₇As₁₄Te₂₉Se₂₀", "family": "selector and phase-change alloys", "design": {"base": "Ge", "second": "Te", "second_percent": 29, "third": "As", "third_percent": 14, "fourth": "Se", "fourth_percent": 20}, "nominal_atomic_percent": {"As": 14.0, "Ge": 37.0, "Se": 20.0, "Te": 29.0}, "method": "One cell of this glass, which learned potentials quenched from the melt and DFT then relaxed. One cell's values scatter about the glass's. The melts were cooled under a load, which was chosen to bring six trial glasses near their measured densities. So fast a quench leaves more disorder than a real glass has, and the composition may really crystallise or unmix. VASP then calculated the cells in r²SCAN+rVV10 at one k-point, without spin. A cell counts as relaxed if no force is over 0.15 eV/Å. A learned potential proposes how the ions follow a strain or a field, and directions in which it slides are pinned. That can leave one cell's modulus a fifth too high. The moduli are Voigt's averages, an upper bound. Neighbours are counted within 0.4 Å of the sum of their covalent radii but not across four-membered rings, and their means are over the atoms. The mean bond length averages each kind of bond's median. The formation energy is from the elements' crystals and molecules, whose runs had their own cutoff and k-meshes, with no correction. The electrons' responses are plain r²SCAN's. The spectrum is of independent electrons on a finer mesh, with the empty bands raised by HSE06's shift. Tauc's line is fitted where α is 100,000 to 400,000 per cm. The index is at 1550 nm, from that spectrum alone. The index leaves out the defects' absorption, below the Tauc gap or under 0.25 eV in r²SCAN. A nearly gapless cell's index can be a fifth from the others'.", "check_against_measurements": {"summary": "Against measurements on chalcogenide films and glasses, this method's mean error, and its root-mean-square error in a change, were: density 3% low and 4% (32 cases, and 1 with no value); Young's modulus 14% low and 20% (32 cases); index 7% high and 11% (18 cases); dielectric constant κ 4% high and 24% (8 cases, and 2 with no value); Tauc gap 22% low and 29% (27 cases). Over amorphous materials of all sorts, they were 1% high and 2% for 50 bond lengths, and 1% high and 13% for 53 coordination numbers. Between like materials the Tauc gap did no better than predicting no change. There were too few cases to judge dielectric constant κ. No formation energy or thermal conductivity was compared.", "properties": {"density": {"bar": "met", "least_change_taken_as_resolved": "10%"}, "Young's modulus": {"bar": "missed, with an error in a change of 20%, against a bar of 13% and 44% for predicting no change", "least_change_taken_as_resolved": "22%"}, "refractive index": {"bar": "missed, with an error in a change of 11%, against a bar of 3.5% and 22% for predicting no change", "least_change_taken_as_resolved": "13%"}, "mean bond length": {"bar": "missed, with an error in a change of 2.7% among films, against a bar of 2% and 22% for predicting no change", "least_change_taken_as_resolved": "4%"}, "mean coordination number": {"bar": "missed, with an error in a change of 13% (15% among films), against a bar of 10% and 69% for predicting no change", "least_change_taken_as_resolved": "17%"}}, "failed": {"Tauc gap, between like materials": "an error in a change of 29%, against a bar of 9% and 24% for predicting no change"}}, "atoms_in_the_cell": {"As": 14, "Ge": 37, "Se": 20, "Te": 29}, "density_g_per_cm3": 4.957, "youngs_modulus_gpa": 19.719, "mean_coordination": 2.86, "mean_bond_length_angstrom": 2.559, "formation_energy_ev_per_atom": -0.007, "static_dielectric_constant": 16.459, "refractive_index": 3.664, "tauc_gap_ev": 0.757, "bulk_modulus_gpa": 17.009, "shear_modulus_gpa": 7.545, "electronic_dielectric_constant": 11.32, "hse06_gap_between_levels_at_gamma_ev": 1.067, "failures": [], "structure_from_the_learned_potential": {"cubic_cell_side_angstrom": 14.403, "positions_angstrom": {"As": [[10.968, 1.051, 1.182], [7.246, 5.279, 10.991], [8.129, 0.257, 13.831], [6.837, 10.784, 1.258], [11.523, 11.393, 4.694], [1.874, 4.988, 11.125], [5.164, 13.709, 2.62], [2.882, 13.816, 3.689], [3.986, 0.557, 5.607], [10.206, 13.397, 0.003], [9.154, 11.056, 2.155], [6.27, 14.257, 4.777], [7.663, 8.963, 14.163], [1.193, 9.969, 4.353]], "Ge": [[0.091, 5.941, 0.728], [2.564, 8.474, 13.416], [2.862, 11.663, 4.907], [2.085, 9.735, 8.505], [0.394, 9.474, 6.602], [9.293, 3.412, 1.087], [7.712, 4.789, 8.639], [10.979, 13.81, 12.15], [3.994, 0.898, 12.757], [6.23, 11.914, 5.641], [14.206, 1.907, 10.932], [12.388, 11.079, 13.855], [8.118, 9.079, 8.877], [7.511, 7.064, 1.422], [1.967, 6.172, 7.759], [0.843, 6.961, 3.718], [13.933, 4.312, 11.513], [14.051, 8.381, 1.426], [4.926, 10.927, 11.402], [12.589, 10.533, 6.766], [10.884, 3.103, 10.201], [0.818, 9.867, 12.285], [14.184, 3.278, 6.716], [14.21, 12.864, 11.128], [6.803, 12.564, 13.841], [5.204, 11.886, 7.894], [6.9, 3.264, 1.933], [8.77, 9.393, 3.96], [4.883, 1.746, 2.155], [9.371, 1.965, 4.756], [11.795, 5.047, 7.542], [10.485, 7.173, 6.949], [4.646, 3.164, 9.887], [10.451, 5.806, 13.416], [11.646, 13.626, 5.804], [12.866, 0.966, 4.457], [8.003, 12.71, 9.772]], "Se": [[13.262, 8.786, 13.165], [7.416, 11.294, 11.82], [9.201, 3.722, 13.087], [9.76, 3.644, 7.995], [4.451, 13.066, 13.663], [12.965, 0.705, 12.635], [4.976, 5.622, 10.381], [6.328, 2.996, 8.04], [8.342, 10.785, 5.923], [4.832, 10.387, 4.5], [5.881, 2.053, 11.949], [0.175, 10.407, 10.031], [9.657, 5.862, 1.561], [1.499, 7.066, 9.939], [11.676, 11.637, 11.458], [0.733, 12.017, 13.295], [6.96, 7.881, 3.593], [2.02, 9.112, 1.203], [0.545, 1.273, 5.499], [5.742, 13.642, 9.361]], "Te": [[2.617, 12.289, 7.537], [8.74, 0.53, 11.189], [8.477, 7.574, 11.116], [7.341, 3.576, 4.553], [2.147, 0.615, 10.764], [3.792, 2.801, 4.308], [5.062, 8.576, 12.814], [12.845, 1.734, 8.711], [2.349, 5.838, 13.621], [13.818, 11.672, 3.388], [2.202, 3.628, 7.94], [13.364, 0.317, 1.987], [12.898, 4.234, 13.939], [9.242, 0.081, 2.941], [10.319, 9.321, 0.571], [5.627, 5.357, 0.979], [12.017, 5.661, 10.281], [0.535, 4.467, 2.802], [9.463, 0.253, 6.785], [2.941, 2.099, 0.427], [11.586, 3.262, 4.342], [3.829, 7.595, 6.623], [14.231, 6.894, 6.29], [11.234, 9.157, 8.51], [13.057, 12.837, 7.872], [10.92, 7.921, 4.475], [3.416, 6.49, 4.161], [7.782, 6.999, 7.095], [5.371, 9.524, 9.054]]}}, "structure_relaxed_by_dft": {"cubic_cell_side_angstrom": 14.454, "positions_angstrom": {"As": [[11.153, 1.116, 1.265], [7.428, 5.393, 10.998], [8.297, 0.23, 13.873], [6.984, 10.797, 1.258], [11.595, 11.391, 4.634], [1.651, 4.958, 11.184], [5.19, 13.786, 2.764], [2.888, 13.865, 3.809], [3.954, 0.503, 5.76], [10.422, 13.531, 0.018], [9.314, 11.06, 2.15], [6.258, 14.306, 4.948], [7.808, 8.968, 14.214], [1.21, 9.91, 4.411]], "Ge": [[14.437, 6.034, 0.633], [2.582, 8.59, 13.47], [2.852, 11.66, 4.992], [2.033, 9.757, 8.535], [0.344, 9.498, 6.641], [9.297, 3.341, 1.147], [7.508, 4.996, 8.576], [11.227, 13.888, 12.197], [4.205, 0.698, 12.886], [6.242, 11.923, 5.687], [14.345, 1.989, 10.362], [12.472, 11.138, 13.797], [8.013, 9.32, 8.905], [7.596, 7.036, 1.372], [1.884, 6.103, 7.877], [0.764, 7.025, 3.778], [13.705, 4.246, 11.319], [13.953, 8.507, 1.235], [4.984, 11.197, 11.526], [12.622, 10.608, 6.763], [10.581, 3.257, 10.007], [0.863, 9.956, 12.259], [13.986, 3.31, 6.669], [0.241, 13.236, 11.265], [7.061, 12.538, 13.91], [5.282, 11.832, 7.969], [6.893, 3.262, 1.947], [8.805, 9.421, 3.931], [4.87, 1.761, 2.249], [9.435, 1.993, 4.721], [11.646, 5.154, 7.478], [10.405, 7.344, 7.005], [4.609, 3.228, 10.258], [10.397, 5.761, 13.507], [11.707, 13.647, 5.753], [13.012, 0.882, 4.436], [8.252, 12.624, 9.796]], "Se": [[13.352, 8.817, 13.1], [7.553, 11.272, 11.867], [9.195, 3.652, 13.191], [9.494, 3.842, 7.791], [4.717, 12.99, 13.912], [13.234, 0.733, 12.392], [5.062, 5.603, 10.903], [6.01, 3.235, 8.166], [8.403, 10.856, 5.861], [4.836, 10.396, 4.557], [6.032, 1.983, 12.115], [0.169, 10.44, 10.053], [9.715, 5.773, 1.621], [1.512, 7.081, 10.042], [11.676, 11.694, 11.468], [0.762, 12.041, 13.423], [7.01, 7.906, 3.531], [1.937, 9.107, 1.227], [0.528, 1.269, 5.654], [6.011, 13.604, 9.359]], "Te": [[2.687, 12.316, 7.626], [8.924, 0.47, 11.256], [8.58, 7.731, 11.031], [7.494, 3.69, 4.535], [2.598, 0.197, 10.929], [3.751, 2.761, 4.418], [5.077, 8.763, 12.906], [12.412, 1.878, 8.539], [2.258, 5.933, 13.601], [13.901, 11.592, 3.365], [1.802, 3.535, 8.254], [13.502, 0.116, 1.992], [12.858, 4.294, 13.859], [9.344, 0.095, 2.916], [10.421, 9.309, 0.546], [5.647, 5.38, 0.992], [11.858, 5.783, 10.197], [0.516, 4.543, 2.689], [9.503, 0.257, 6.73], [2.98, 1.906, 0.41], [11.723, 3.18, 4.237], [3.868, 7.346, 6.716], [14.21, 6.906, 6.408], [11.238, 9.306, 8.565], [13.175, 12.92, 7.814], [10.959, 8.009, 4.525], [3.282, 6.294, 4.267], [7.682, 7.28, 7.1], [5.275, 9.537, 9.232]]}}, "run_times": ["melt and quench on a learned NEP in LAMMPS, and an anneal on PET-MAD-S 1.6, 6 runs (100 atoms): 1,151 to 1,522 s each on 4 vCPUs (AMD EPYC).", "r²SCAN+rVV10 relaxation in VASP, 6 runs (100 atoms): 358 to 1,002 s each on 16 vCPUs (AMD EPYC, Intel Xeon).", "r²SCAN response to a field in VASP, 4 runs (100 atoms): 1,507 to 4,829 s each on 16 vCPUs (AMD EPYC, Intel Xeon).", "r²SCAN+rVV10 force constants in VASP, 4 runs (100 atoms): 490 to 792 s each on 16 vCPUs (AMD EPYC).", "r²SCAN+rVV10 elastic constants in VASP, 6 runs (100 atoms): 626 to 1,110 s each on 16 vCPUs (AMD EPYC, Intel Xeon).", "HSE06 levels in VASP, 4 runs (100 atoms): 219 to 263 s each on 16 vCPUs (AMD EPYC).", "r²SCAN optical spectrum in VASP, 4 runs (100 atoms): 426 to 732 s each on 16 vCPUs (AMD EPYC)."]}